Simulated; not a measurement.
{"formula": "Ba2ScNpO6", "space_group": "Fm-3m", "property": "relaxed structure and formation energy", "method": {"name": "r²SCAN", "program": "dft", "known_error": "On compounds of Pa to Cm in our tests, with or without rVV10, it missed over 50 measured formation enthalpies by 0.07 to 0.08 eV per atom and 147 volumes by 2.2% on average."}, "notes": ["A learned potential took the relaxation's first steps, and DFT finished it. No distortion of lower symmetry was looked for, except any that an order of spins or orbitals brings, so the crystal may be unstable against one.", "The values with spin–orbit coupling rest on a further run, with no atom moved and the spins started along c. All the others leave it out. With Pa to Cm we haven't tested the coupling's effect on the formation energy against measurement, and it can differ much between functionals and between programs.", "The hull is built from a list of measured and predicted phases of these elements, in the same method. Most of those were relaxed by a learned potential and then loosely by DFT, which in a few left the potential's cell as it was.", "In our tests the cohesive energies of 22 transition metals missed by 0.4 eV per atom on average, and a compound carries its elements' errors in proportion.", "In our tests the cohesive energies of Th to Cm missed by up to 1 eV per atom.", "The formation energy is relative to bcc Ba, hcp Sc (ferromagnetic in r²SCAN, unlike the real metal; the moments lower that metal by about 40 meV per Sc atom), α-Np and O₂ molecules.", "Our list of phases has no other structure of this formula, so none was compared.", "A partly filled 5f shell has several states in r²SCAN, and a calculation can end in one that is up to 0.1 eV per atom above the lowest, with another gap and another ranking of the magnetic orders.", "The moments on neptunium are the spins alone, without the orbital moment, which opposes the spin and is usually as large or larger. The real moments on neptunium, and their order, may be quite different, or they may vanish.", "Neptunium has no stable isotope, so this crystal is radioactive.", "Its gap is called direct or indirect in the zone of the magnetic cell, which is twice as large as the crystal's primitive cell and folds its bands. r²SCAN puts the filled 5f levels of neptunium too high and the empty ones too low, so the real gap may be much wider than r²SCAN's, as it was by 1.5 to 2 eV in our tests of three dioxides.", "With spin–orbit coupling a gap in r²SCAN is usually too narrow, so it needn't be nearer the real one than the gap without.", "r²SCAN can choose the wrong magnetic order, or give one to a crystal that really has none."], "caution": "Some of these results are doubtful; see the notes after them.", "structure": {"cell": {"a": 8.487}, "sites": [["Ba", "8c", 0.25, 0.25, 0.25], ["Sc", "4a", 0, 0, 0], ["Np", "4b", 0.5, 0.5, 0.5], ["O", "24e", 0.2484, 0, 0]], "relaxed_in": "r²SCAN", "before_relaxation": {"source": "a guess, made by putting other elements into another crystal's structure, and relaxing or resizing it with learned potentials", "space_group": "Fm-3m", "cell": {"a": 8.473}, "sites": [["Ba", "8c", 0.25, 0.25, 0.25], ["Sc", "4a", 0, 0, 0], ["Np", "4b", 0.5, 0.5, 0.5], ["O", "24e", 0.2492, 0, 0]]}}, "values": {"formation_energy_eV_per_atom": -3.471, "energy_above_hull_meV_per_atom": 0, "cohesive_energy_eV_per_atom": 6.42, "band_gap_eV": 1.0, "gap_is_direct": true, "least_direct_gap_eV": 1.0, "density_g_per_cm3": 7.09, "volume_Å3_per_atom": 15.28, "magnetic_order": "antiferromagnetic", "kind_of_order_is_decided_in_this_method": true, "net_moment_μB_per_formula_unit": 0.0, "formation_energy_with_spin_orbit_eV_per_atom": -3.489, "band_gap_with_spin_orbit_eV": 0.84, "dimensions_of_bonding": 3, "is_polar": false, "nearest_neighbours_Å": {"Sc–O": 2.11, "Np–O": 2.13, "Ba–O": 3.0}, "neighbours": {"Ba": "12 O at 3.00 Å [BaO₁₂ cuboctahedron]", "Sc": "6 O at 2.11 Å [ScO₆ octahedron]", "Np": "6 O at 2.13 Å [NpO₆ octahedron]", "O": "1 Sc at 2.11 Å, 1 Np at 2.13 Å and 4 Ba at 3.00 Å"}, "shortest_distances_of_other_pairs_Å": {"Ba–Sc": 3.67, "Ba–Np": 3.67}, "lowest_mixture_of_other_formulas": [{"formula": "Ba3Sc2NpO9", "space_group": "P-3m1", "share_of_atoms": 0.75, "formation_energy_eV_per_atom": -3.477, "structure_is_from": "Alexandria"}, {"formula": "BaNpO3", "space_group": "Pnma", "share_of_atoms": 0.25, "formation_energy_eV_per_atom": -3.433, "structure_is_by_analogy": true}], "energy_above_that_mixture_meV_per_atom": -5}, "notes_on_the_results": {"notes": ["Through its 12 O, Ba shares faces with 6 Ba, 4 Sc and 4 Np, and corners with 12 Ba. Through its 6 O, Sc shares faces with 8 Ba, and corners with 6 Np. Through its 6 O, Np shares faces with 8 Ba, and corners with 6 Sc.", "The relaxed crystal is itself among the listed phases, one built by analogy with a form of Ba₂ScUO₆.", "In its magnetic order, a distortion strains the crystal by up to 0.4% and shifts atoms by up to 0.01 Å, which is averaged out in the structure that is given."]}, "run_times": {"relaxation_and_ground_state": ["The learned potential PET-OMat, first guess at the structure, which DFT may not use (10 atoms): 10 s on 4 vCPUs (AMD EPYC).", "r²SCAN single point, 12 runs: from 7 s (10 atoms, 6×6×6 k-mesh, light settings) to 88 s (20 atoms, 108 k-points, spin-polarised, light settings) on 4 vCPUs (Intel Xeon), summing to 6.0 min.", "r²SCAN single point, 9 runs (20 atoms, spin-polarised): from 8 s (108 k-points, light settings) to 3.1 min (294 k-points) on 16 vCPUs, summing to 12 min.", "r²SCAN relaxation, 6 runs (spin-polarised): from 19 s (10 atoms, 7×7×7 k-mesh, 4 steps) to 11 min (20 atoms, 150 k-points, 7 steps) on 16 vCPUs, summing to 18 min.", "r²SCAN single point with band energies, 2 runs (20 atoms, 196 k-points, spin-polarised): 31 s (bands at 39 k-points) and 45 s (bands at 23 k-points) on 16 vCPUs.", "r²SCAN single point with band energies (20 atoms, 25 k-points, bands at 9 k-points, spin-polarised): 71 s on 4 vCPUs (Intel Xeon).", "r²SCAN+SOC single point with band energies, 2 runs (20 atoms, 25 k-points): 2.0 min (bands at 9 k-points) and 4.4 min (with a search for the band edges over many further k-points) on 16 vCPUs (AMD EPYC).", "Together these used 11 vCPU-hours."]}}